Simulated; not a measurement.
{"series": "Binding of L, with a charge of −3, to give Ru(III) with 1 × L, at a net charge of 0", "what_changes": "the ligand L", "about": "These values are gathered from the members' own records, and the series may have further members that aren't given here. A pair of members is compared in the methods that have both. The methods disagree on it if two put it in opposite orders, each by more than any stated margin, and it's otherwise too close to tell if one is within that margin. Signs are counted likewise. A percentage is null where the mean size is within the margin. Agreement between methods doesn't show that they're right.", "quantities": [{"quantity": "log₁₀ K of binding, with 12 outer waters", "methods_and_checks": ["Single points in def2-TZVPD and SMD water, with any CCSD(T) in a local approximation (DLPNO) and near its basis limit, on B3LYP-D4's structures and vibrations of the lowest forms that a learned potential proposed, at 25 °C. Any CCSD(T) has ωB97M-V's outer waters. All methods share their arrangements, which scatter by about 6 kJ/mol a solute, so small differences between members may be chance. Against 553 binding constants that were measured, or follow from measured constants, ωB97M-V's values with 12 outer waters were 2.5 powers of ten off on average (50% of their mean size), with a mean error of +1.8. The other methods' average misses were: PBE0-D3(BJ) 3.3, r²SCAN-D4 2.9, CCSD(T) 2.5 (on 131). Between like-charged cases that differ only in the ion or the ligand, the 2741 changes were off by 67% of their measured mean size, and 92% of the 1754 of a power of ten or more had the right sign. Within one oxidation state, the 2708 changes were off by 67% of their measured mean size, and 92% of the 1736 of a power of ten or more had the right sign. The check of ωB97M-V, whose marks were 2 powers of ten, 50% and 85%, was missed."], "members": [{"member": "citrate, as C₆H₅O₇³⁻", "note": "[Ru(H₂O)₆]³⁺ + C₆H₅O₇³⁻ ⇌ [Ru(C₆H₅O₇)(H₂O)₃] + 3 H₂O.", "ωB97M-V": 20.2, "PBE0-D3(BJ)": 22.5, "r²SCAN-D4": 23.5}, {"member": "nitrilotriacetate, as C₆H₆NO₆³⁻", "note": "[Ru(H₂O)₆]³⁺ + C₆H₆NO₆³⁻ ⇌ [Ru(C₆H₆NO₆)(H₂O)₂] + 4 H₂O.", "ωB97M-V": 26.6, "PBE0-D3(BJ)": 29.6, "r²SCAN-D4": 29.7}], "agreement": {"margin": 0.5, "all methods": {"on_each_member's_sign": {"agree": 2, "disagree": 0}, "on_each_pair's_order": {"agree": 1, "disagree": 0}}, "PBE0-D3(BJ) against ωB97M-V": {"on_each_member's_sign": {"agree": 2, "disagree": 0}, "on_each_pair's_order": {"agree": 1, "disagree": 0}, "mean_difference": 2.65, "mean_absolute_difference_as_percent_of_the_mean_size": 11.3, "mean_absolute_difference_in_changes_between_members_as_percent_of_their_mean_size": 10.9}, "r²SCAN-D4 against ωB97M-V": {"on_each_member's_sign": {"agree": 2, "disagree": 0}, "on_each_pair's_order": {"agree": 1, "disagree": 0}, "mean_difference": 3.2, "mean_absolute_difference_as_percent_of_the_mean_size": 13.7, "mean_absolute_difference_in_changes_between_members_as_percent_of_their_mean_size": 3.1}}}, {"quantity": "log₁₀ K of binding, with no outer waters", "methods_and_checks": ["Single points in def2-TZVPD and SMD water, with any CCSD(T) in a local approximation (DLPNO) and near its basis limit, on B3LYP-D4's structures and vibrations of the lowest forms that a learned potential proposed, at 25 °C. Each species' form was chosen by ωB97M-V, allowing for outer waters, and so needn't be its lowest without them, or in another method. Against 553 binding constants that were measured, or follow from measured constants, ωB97M-V's values with no outer waters were 9.3 powers of ten off on average (185% of their mean size), with a mean error of +9.3. The other methods' average misses were: PBE0-D3(BJ) 10.0, r²SCAN-D4 10.1, LC-ωPBE-D3(BJ) 10.4, CCSD(T) 9.1 (on 188). Between like-charged cases that differ only in the ion or the ligand, the 2741 changes were off by 121% of their measured mean size, and 93% of the 1754 of a power of ten or more had the right sign. Within one oxidation state, the 2708 changes were off by 120% of their measured mean size, and 93% of the 1736 of a power of ten or more had the right sign. The check of ωB97M-V, whose marks were 2 powers of ten, 50% and 85%, was missed."], "members": [{"member": "citrate, as C₆H₅O₇³⁻", "note": "[Ru(H₂O)₆]³⁺ + C₆H₅O₇³⁻ ⇌ [Ru(C₆H₅O₇)(H₂O)₃] + 3 H₂O.", "ωB97M-V": 42.3, "PBE0-D3(BJ)": 43.8, "r²SCAN-D4": 45.3, "LC-ωPBE-D3(BJ)": 42.6}, {"member": "nitrilotriacetate, as C₆H₆NO₆³⁻", "note": "[Ru(H₂O)₆]³⁺ + C₆H₆NO₆³⁻ ⇌ [Ru(C₆H₆NO₆)(H₂O)₂] + 4 H₂O.", "ωB97M-V": 55.6, "PBE0-D3(BJ)": 58.0, "r²SCAN-D4": 58.6, "LC-ωPBE-D3(BJ)": 57.6}], "agreement": {"margin": 0.5, "all methods": {"on_each_member's_sign": {"agree": 2, "disagree": 0}, "on_each_pair's_order": {"agree": 1, "disagree": 0}}, "PBE0-D3(BJ) against ωB97M-V": {"on_each_member's_sign": {"agree": 2, "disagree": 0}, "on_each_pair's_order": {"agree": 1, "disagree": 0}, "mean_difference": 1.95, "mean_absolute_difference_as_percent_of_the_mean_size": 4.0, "mean_absolute_difference_in_changes_between_members_as_percent_of_their_mean_size": 6.8}, "r²SCAN-D4 against ωB97M-V": {"on_each_member's_sign": {"agree": 2, "disagree": 0}, "on_each_pair's_order": {"agree": 1, "disagree": 0}, "mean_difference": 3.0, "mean_absolute_difference_as_percent_of_the_mean_size": 6.1, "mean_absolute_difference_in_changes_between_members_as_percent_of_their_mean_size": 0.0}, "LC-ωPBE-D3(BJ) against ωB97M-V": {"on_each_member's_sign": {"agree": 2, "disagree": 0}, "on_each_pair's_order": {"agree": 1, "disagree": 0}, "mean_difference": 1.15, "mean_absolute_difference_as_percent_of_the_mean_size": 2.3, "mean_absolute_difference_in_changes_between_members_as_percent_of_their_mean_size": 12.8}}}, {"quantity": "the product's shortest bond from the centre to that ligand, in Å", "methods_and_checks": ["B3LYP-D4 in C-PCM water, with no outer waters. Each species' form was chosen by ωB97M-V, allowing for outer waters, and so needn't be its lowest without them, or in another method."], "members": [{"member": "citrate, as C₆H₅O₇³⁻", "note": "In [Ru(C₆H₅O₇)(H₂O)₃].", "B3LYP-D4": 1.909}, {"member": "nitrilotriacetate, as C₆H₆NO₆³⁻", "note": "In [Ru(C₆H₆NO₆)(H₂O)₂].", "B3LYP-D4": 1.973}]}]}